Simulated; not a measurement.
{"step": "SiH2F* → SiHF* + H*", "face": "tetragonal MoSi₂(110)", "about": "Part of a network of reactions for the thermal atomic layer deposition of MoSi2 on itself. The slab was cut from the crystal at rev-vdW-DF2's lattice (a = 3.215, c = 7.867 Å), and is 6.8 Å thick, with its lowest 50% of atoms held and Mo and Si outermost. In rev-vdW-DF2 its surface energy is 8% above that of the lowest face that was tried, (112), at chemical potentials midway between those of the film's equilibria with its two neighbouring solids. In rev-vdW-DF2's tests of this slab with Cl, CO and an adatom, a finer k-mesh than the energies' moved an energy of adsorption by up to 0.005 eV (0.2%), a wider cell (where the site was the same) by 0.007 eV (0.3%), and more held layers by 0.04 eV (2.1%), where the percentages are of those energies' mean size. The film is taken to be this form of the crystal, though it may grow in another, or be amorphous.", "method": "Plane-wave PAW DFT in our DFT code. rev-vdW-DF2 made the structures and vibrations, from starts that learned potentials proposed, and r²SCAN+rVV10, optB88-vdW and RPBE are single points on those structures. optB88-vdW is close kin to rev-vdW-DF2, so their agreement shows little, and RPBE has no dispersion, so it binds large fragments too weakly. A star marks what is adsorbed. Each fragment is alone in its cell on a clean face, where a film that grows is crowded and rough. Energies are electronic, with no zero-point energy unless they say so. The slab is Mo28Si56, with its lowest 42 atoms held, in a cell of 1.25 nm² by 22.5 Å, with a dipole correction. Its k-mesh is 2×2 shifted for structures and 3×3 for energies, which are extrapolated from a Gaussian smearing of 0.2 eV. Each energy had a search for lower electronic states. rev-vdW-DF2's also tested for a magnet, and the other methods have spin only where it found one. Wavenumbers are with the slab held still, so by the reduced mass the stretch of a bond to one of its atoms is too low, by up to about half where that atom is much the lighter. Reactants and products are each at their lowest found, and apart, from runs that aren't among those timed here. Atoms count as bonded within 1.22 times the sum of their covalent radii plus 0.1 Å, and hollows of different stacking aren't told apart.", "search": "The learned potential PET-MAD began 18 scans and 40 guesses with the bonds half made, and refined the lowest, which it also tried at 24 other places. Another learned potential climbed from 32 copies of the lowest tops. DFT tried 3 of the lowest paths, and a lower one may exist. Moves between sites and conformers are taken to be faster than the step. One calculator jumped between all these structures, which is the likely cause of any warning on its trajectory's energy.", "known_errors": ["Against 15 barriers of small molecules on Ru, Rh, Ir and NiAl, derived from measurements (three are those of functionals that match molecular beams, one of them RPBE), the mean absolute error was 0.41 eV (46% of the mean size) in rev-vdW-DF2, 0.50 (55%) in r²SCAN+rVV10, 0.35 (39%) in optB88-vdW and 0.16 (18%) in RPBE. On average rev-vdW-DF2 put the 7 from the gas 0.56 eV (77%) too low, the 5 splittings on the surface 0.29 eV (31%) too low and the 3 recombinations 0.28 eV (22%) too high. In rev-vdW-DF2, 29 differences between them of over 0.2 eV (0.87 on average) were 58% off, and 86% had the right sign. So rev-vdW-DF2 missed our pass mark (0.2 eV and 25%, with differences under 50% off and 85% right in sign). RPBE met it. Trends between faces are barely tested. No measured case had a halogen, a precursor or a large ligand, or was on Mo or a silicide.", "A random 162 steps were searched again on PET-MAD alone, about three times as hard and from another seed. In rev-vdW-DF2 its top was over 0.1 eV lower (about 14% of a typical barrier) in 24, and that much higher in 11. Only 10 of the lower ones were converged saddles that lead to the products, and those were at most 0.5 eV lower.", "As a test of the program alone, VASP made r²SCAN+rVV10 single points on the same structures for 1099 steps of smaller fragments without spin. Its barriers differed from our DFT code's by a mean 0.004 eV (0.6% of their mean size), and by at most 0.03."], "outcome": "The top is a saddle that was converged on DFT's forces, with a negative curvature along its mode. DFT relaxations from its two sides gave the structures before and after it. Those could stop at 0.05 eV/Å, so either may be a shelf and no true minimum.", "top_above_the_reactants_eV": {"rev-vdW-DF2": 0.34, "r²SCAN+rVV10": 0.33, "optB88-vdW": 0.36, "RPBE": 0.36, "range": "0.03 eV, 9% of their mean size (0.03 eV without RPBE)"}, "reaction_energy_eV": {"rev-vdW-DF2": -0.07, "r²SCAN+rVV10": -0.12, "optB88-vdW": -0.02, "RPBE": 0.0, "range": "0.12 eV, of values near zero (0.10 eV without RPBE)", "signs": "too near zero to tell"}, "rates": {"about": "By transition-state theory, at kT/h over the highest in free energy of the top and the two sides, with no tunnelling, diffusion or count of equivalent paths. Where two fragments meet, a constant is per site, and is to be multiplied by both coverages. The adsorbate's atoms vibrate harmonically on a rigid slab, with imaginary modes and those under 50 cm⁻¹ raised to that, which understates the entropy of what is loosely bound.", "°C": [200, 300, 400], "forward": {"rev-vdW-DF2_zero_point_change_to_the_top_eV": -0.07, "rev-vdW-DF2_prefactor_over_the_top_at_300_°C_per_s": "6.5e+12", "log10_rate_constant_per_s": {"rev-vdW-DF2": [9.9, 10.5, 10.9], "r²SCAN+rVV10": [10.0, 10.6, 11.0], "optB88-vdW": [9.7, 10.3, 10.7], "RPBE": [9.6, 10.2, 10.7], "range": [0.4, 0.4, 0.3], "range_without_RPBE": [0.3, 0.3, 0.3]}}, "backward": {"rev-vdW-DF2_zero_point_change_to_the_top_eV": 0.02, "rev-vdW-DF2_prefactor_over_the_top_at_300_°C_per_s": "5.3e+12", "log10_rate_constant_per_s": {"rev-vdW-DF2": [8.2, 9.0, 9.6], "r²SCAN+rVV10": [7.7, 8.6, 9.2], "optB88-vdW": [8.5, 9.2, 9.8], "RPBE": [8.7, 9.4, 9.9], "range": [1.0, 0.8, 0.7], "range_without_RPBE": [0.8, 0.6, 0.6]}}}, "in_rev-vdW-DF2": {"apart": {"SiH2F*": "Si to 1 Mo and 2 Si; H to 1 Mo", "SiHF*": "Si to 2 Mo and 2 Si; H to 1 Mo", "H*": "H to 1 Mo"}, "along_the_path": {"before": {"eV_against_the_top_on_the_structures_mesh": -0.34, "parting_Si2–H3_Å": 1.7, "bonded": "Si to 1 Mo and 2 Si; H to 1 Mo"}, "top": {"eV_against_the_top_on_the_structures_mesh": 0.0, "parting_Si2–H3_Å": 2.69, "bonded": "Si to 2 Mo and 2 Si; H to 1 Mo"}, "after": {"eV_against_the_top_on_the_structures_mesh": -0.17, "parting_Si2–H3_Å": 3.74, "bonded": "Si to 1 Mo and 2 Si; H to 1 Mo"}}, "at_the_top": {"bonds_to_the_slab_Å": {"Si2–Si(s)": [2.43, 2.46], "Si2–Mo(s)": [2.69, 3.06], "H3–Mo(s)": [1.76]}, "own_bonds_Å": {"F1–Si2": 1.64, "Si2–H4": 1.5}, "bader_charge_e": -0.45, "bader_charges_e": {"F1": -0.87, "Si2": 1.34, "H3": -0.31, "H4": -0.62}, "work_function_eV": {"clean": 4.45, "with_it": 4.94}, "d_band_centre_of_the_bonded_atoms_when_clean_eV": -0.11, "largest_move_of_a_slab_atom_Å": 0.21, "wavenumbers_cm-1": "63i 99 126 182 265 304 367 502 764 789 1681 2071", "structure_Å": "F1 0.00 0.00 2.88; Si2 -1.21 0.36 1.84; H3 -1.77 -2.27 1.72; H4 -2.40 0.39 2.76; Si(s) 0.11 -0.18 -0.13; Si(s) -2.67 0.35 -0.15; Mo(s) -0.86 2.26 -0.04; Mo(s) -1.68 -2.02 -0.02"}}, "run_times": ["a search for a fragment's poses with the learned potential PET-MAD (88 atoms): 266 s on 16 vCPUs (AMD EPYC).", "a search for a step's saddles with the learned potential PET-MAD (88 atoms): 854 s on 16 vCPUs (AMD EPYC).", "rev-vdW-DF2 search for a saddle and its ends in our DFT code, with the learned potential PET-MAD choosing the steps, 2 runs (88 atoms): 449 to 2,684 s each on 16 vCPUs (AMD EPYC).", "rev-vdW-DF2 relaxation of a slab in our DFT code (84 atoms): 23 s on 16 vCPUs (AMD EPYC).", "rev-vdW-DF2 single point on a slab in our DFT code, with a search for lower electronic states, 3 runs (84 to 88 atoms): 35 to 442 s each on 16 vCPUs (AMD EPYC, Intel Xeon).", "r²SCAN+rVV10 single point on a slab in our DFT code, with a search for lower electronic states, 2 runs (84 to 88 atoms): 98 to 251 s each on 16 vCPUs (AMD EPYC, Intel Xeon).", "optB88-vdW single point on a slab in our DFT code, with a search for lower electronic states, 2 runs (84 to 88 atoms): 63 to 74 s each on 16 vCPUs (Intel Xeon).", "RPBE single point on a slab in our DFT code, with a search for lower electronic states, 2 runs (84 to 88 atoms): 37 to 101 s each on 16 vCPUs (AMD EPYC, Intel Xeon).", "searches for saddles and their ends with a learned potential, and not DFT (88 atoms): 16 s on one shared H100.", "rev-vdW-DF2 force constants of an adsorbate by finite differences in our DFT code (88 atoms): 309 s on 16 vCPUs (Intel Xeon)."]}